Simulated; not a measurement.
{"formula": "Rb2CuCl3", "space_group": "Pnma", "property": "band gap under pressure", "method": {"name": "r²SCAN+rVV10, from cells of slightly less and more volume with the shape and atoms relaxed, at 0 K", "program": "dft", "known_error": "In our tests of r²SCAN on nine mostly stiff crystals without moments, the gap's dE/d ln V was on average 1.0 eV from the measured one and its dE/dP 7 meV per GPa, though a soft crystal's error per GPa can be many times that."}, "notes": ["The remaining notes are on the crystal's structure and ground state.", "r²SCAN binds monovalent Cu in halides too weakly against divalent Cu and the metal, by 0.3 to 0.5 eV for each Cu atom in our tests against measurement. So it makes the real CuCl, CuBr and CuI unstable, and halides with less Cu too stable.", "r²SCAN+rVV10 puts Cu's and Ag's filled d levels too high, so such a compound's gap is typically 1 to 2 eV too narrow, and can close."], "values": {"gap_slope_with_pressure_meV_per_GPa": 150, "gap_slope_with_log_volume_eV": -3.54, "least_direct_gap_slope_with_log_volume_eV": -3.54, "hydrostatic_bulk_modulus_GPa": 23.5}, "structure": {"cell": {"a": 12.412, "b": 4.136, "c": 12.903}, "sites": [["Rb", "4c", 0.0141, 0.25, 0.1727], ["Rb", "4c", 0.1718, 0.25, 0.5273], ["Cu", "4c", 0.2559, 0.25, 0.8088], ["Cl", "4c", 0.1401, 0.25, 0.9501], ["Cl", "4c", 0.274, 0.25, 0.2223], ["Cl", "4c", 0.4353, 0.25, 0.8607]], "relaxed_in": "r²SCAN+rVV10", "starting_structure": "a calculated one from the Materials Project"}, "ground_state": {"method": "r²SCAN+rVV10", "program": "dft", "energy_above_hull_meV_per_atom": 5, "band_gap_eV": 2.46, "magnetic_order": "none"}, "notes_on_the_results": {"notes": ["With 2% less and more volume (steps of 0.02 in ln V), and the shape and atoms relaxed, the pressure changes by +0.49 and −0.45 GPa, which is a bulk modulus of 23.5 GPa. Each 1% of volume changes a by 0.37%, b by 0.42% and c by 0.20%.", "The r²SCAN+rVV10 gap changes by +72 meV when squeezed and by −69 meV when stretched, so dE/d ln V is −3.54 eV and dE/dP is 150.4 meV per GPa.", "The gap stays direct, so the least direct gap has nearly the same slope."]}, "run_times": {"this_property": ["r²SCAN+rVV10 relaxation in a fixed cell, 6 runs (24 atoms, 81 k-points): from 16 s (1 step) to 40 s (4 steps) on 16 vCPUs (AMD EPYC), summing to 2.8 min.", "r²SCAN+rVV10 single point with band energies, 3 runs (24 atoms, 20 k-points, bands at 14 k-points): 10 to 16 s each on 16 vCPUs (AMD EPYC), summing to 39 s.", "Together these used 54 vCPU-minutes."]}}